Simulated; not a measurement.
{"formula": "Tl2(PF6)Cl", "space_group": "R-3m", "property": "Bader charges", "method": {"name": "r²SCAN, with Bader's analysis of the density", "program": "our DFT code", "known_error": "In our tests on over 100 crystals, our DFT code's and VASP's mean charges of an element differed by 0.01 e in the median, and by about 0.3 e at most, in perchlorates, where our DFT code's match a calculation with all the electrons."}, "notes": ["A Bader charge is not an oxidation state: in a salt it's usually smaller, and in an alloy it also counts how the atoms share the space.", "Our own script averages the atoms' charges, and gives any maximum of the density on a bond between two like atoms of a non-metal or metalloid to those atoms.", "The values leave out spin–orbit coupling.", "The remaining notes are on the crystal's structure and ground state.", "Without spin–orbit coupling, the gap in r²SCAN of a halide of Tl or Pb is typically about 10% too narrow.", "With spin–orbit coupling a gap in r²SCAN is usually too narrow, so it needn't be nearer the real one than the gap without."], "structure": {"cell": {"a": 5.089, "c": 49.968}, "sites": [["Tl", "6c", 0, 0, 0.1153], ["Tl", "6c", 0, 0, 0.2823], ["P", "3a", 0, 0, 0], ["P", "3b", 0, 0, 0.5], ["Cl", "6c", 0, 0, 0.4161], ["F", "18h", 0.1495, 0.8505, 0.0187], ["F", "18h", 0.1497, 0.8503, 0.4813]], "relaxed_in": "r²SCAN", "starting_structure": "a calculated one from the Alexandria database"}, "values": {"mean_charges_e": {"Tl": 0.86, "P": 4.0, "Cl": -0.75, "F": -0.83}, "mean_basin_volumes_Å3": {"Tl": 32.4, "P": 2.1, "Cl": 34.8, "F": 13.6}}, "ground_state": {"method": "r²SCAN", "program": "our DFT code", "energy_above_hull_meV_per_atom": 29, "magnetic_order": "none"}, "run_times": {"this_property": ["Our DFT code, r²SCAN single point with Bader charges (20 atoms, 121 k-points): 67 s on 4 vCPUs (Intel Xeon)."]}}